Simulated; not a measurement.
{"title": "Dissociative adsorption, on bare Nb(110): NH₃ dissociates at a bond to H", "sort": "dissociative adsorption", "process": "Steps of this sort occur in chemical vapour and atomic layer deposition. These molecules and this surface are one of many combinations that were calculated for comparison, and need not be a working process.", "equation": "NH₃ → NH₂* + H*", "notation": "A star marks what is bound to the surface.", "surface": "bare Nb(110)", "molecules": ["NH₃, ammonia"], "series": [{"series": "on several surfaces: NH₃ dissociates at a bond to H", "what_changes": "the surface", "here": "bare Nb(110)"}, {"series": "on bare Nb(110): HY dissociates at a bond to H", "what_changes": "the molecule HY", "here": "NH₃"}], "method": {"slab": "The slab was cut from the bulk crystal, with 4 atomic layers. The lowest 2 are held at the bulk's places. The cell has r²SCAN+rVV10's own lattice constants. For this record DFT relaxed all but the 32 held atoms of the slab's 64 (Nb₆₄), in a periodic cell of 11.41 by 11.41 Å at 109° (1.23 nm²) that is 22.5 Å high.", "dft": "Plane-wave PAW DFT in our DFT code, with a cutoff of 510 eV (around which the plane waves fade out), a 3×3 mesh of k-points centred on Γ, Gaussian smearing of 0.2 eV and a dipole correction. Each gas is one molecule in a box, at the same cutoff. Structures were converged on r²SCAN+rVV10's own forces, to 0.03 eV/Å unless a doubt says otherwise, by our optimiser, in which a learned potential only chooses the next point. Each energy is then a single point with a search for lower electronic states, magnetic ones included. The values in rev-vdW-DF2 and RPBE are such single points on r²SCAN+rVV10's structures, and not those methods' own minima or saddles. RPBE has no dispersion term, so can put a state that dispersion binds, as it does a large adsorbed molecule, far too high.", "search": "Paths were searched with the potential PET-MAD (PET-MAD-S 1.6, learned from r²SCAN without spin), with D3(BJ) added. From 3 choices of reacting atoms it relaxed 219 poses with the bonds half made, tried to climb from 31 of them to saddles, and drove the bonds from 20 other starts, and found 51 paths, repeats included. The choices were of these sorts: over one Nb atom; with the molecule's H brought to a Nb atom bonded to ten Nb, and its N to a Nb atom bonded to ten Nb. A second learned potential made 151 further searches for saddles and relaxed 200 poses of the adsorbed gas. 9 of the lowest paths were then tried in DFT. The record gives one that runs downhill from the gas if there is one, and otherwise the lowest, preferring those without side reactions. Each saddle has a negative curvature in DFT, and was followed down on both sides. A lower path, or another reaction altogether, may exist. Any barrier between the gas and the path's start wasn't searched for in DFT.", "zero_point_terms": "They are harmonic, from the vibrations of 5 atoms at and around the reacting bonds, with all the others held. Each is for r²SCAN+rVV10's own states, and needn't suit a method whose value is between others.", "warnings": "The optimiser's points go through the program's interface for dynamics, which can warn of a trajectory's energy whenever the search jumps to an unrelated structure. A real change of electronic state at a given structure shows against its single point, and is then listed as a doubt."}, "known_errors": ["This sort of step missed our check against measurements. Against 10 barriers from the gas to the dissociation of H₂, CH₄ and NH₃ on elemental metals, derived from experiments, r²SCAN+rVV10 was off by 0.34 eV on average (55% of their mean size), and too low in 9. Of 24 differences over 0.3 eV between those cases, r²SCAN+rVV10 had the right sign in 24, and was off by 0.26 eV (35%) on average. Most of the references are for a rigid face, where ours relaxes. That of H₂ on Ru is on the way in from the gas, where ours is a later saddle. No precursor was checked.", "In 97 random steps of this kind, searched with one potential, a second search with twice the tries found a path more than 0.1 eV lower, or one with no barrier, in 16, where barriers averaged 0.9 eV. Three slower ones hadn't ended, and neither search can find a mechanism that wasn't among its routes.", "On our structures, mostly of non-metals, VASP's single points repeated 133 of r²SCAN+rVV10's barriers to 0.008 eV on average (1% of their mean size), and 159 reaction energies to 0.012 eV (1%). A finer k-mesh moved such values by under 0.01 eV on average (under 1%), and by 0.17 eV at most.", "Energies are electronic ones, extrapolated to no smearing, with no zero-point, thermal or entropy terms and no spin–orbit coupling. They hold for this slab and coverage, and the slab's size wasn't varied for this case."], "reacting_bonds": {"site_and_mechanism": "over one Nb atom", "bonds_to_break": ["H66–N65"], "pairs_that_the_search_drew_together": ["H66–Nb52", "N65–Nb52"]}, "outcome": "One saddle was found on the path.", "values": [{"quantity": "barrier", "definition": "The energy of the saddle less that of the path's start.", "eV": {"r²SCAN+rVV10": 0.56, "rev-vdW-DF2": 0.63, "RPBE": 0.85}, "agreement": "The slab's 2 methods with dispersion span 0.07 eV, or 12% of r²SCAN+rVV10's value.", "zero_point_term_to_add_eV": {"r²SCAN+rVV10": -0.21}}, {"quantity": "saddle's energy from the gas", "definition": "The energy of the saddle less that of the reactants apart. It's negative where the saddle lies below the gas's level.", "eV": {"r²SCAN+rVV10": -0.54, "rev-vdW-DF2": -0.35, "RPBE": 0.25}, "agreement": "The slab's 2 methods with dispersion agree on the sign, and span 0.19 eV, or 35% of r²SCAN+rVV10's value. RPBE, without dispersion, has the opposite sign to r²SCAN+rVV10.", "zero_point_term_to_add_eV": {"r²SCAN+rVV10": -0.13}}, {"quantity": "reverse barrier", "definition": "The energy of the saddle less that of the path's end.", "eV": {"r²SCAN+rVV10": 2.04, "rev-vdW-DF2": 1.88, "RPBE": 1.82}, "agreement": "The slab's 2 methods with dispersion span 0.16 eV, or 8% of r²SCAN+rVV10's value.", "zero_point_term_to_add_eV": {"r²SCAN+rVV10": -0.02}}, {"quantity": "adsorption energy", "definition": "The energy of the path's start less that of the reactants apart. It's negative where the gas binds, before it reacts. Only places near the reacting sites were searched.", "eV": {"r²SCAN+rVV10": -1.1, "rev-vdW-DF2": -0.98, "RPBE": -0.6}, "agreement": "The slab's 2 methods with dispersion agree on the sign, and span 0.12 eV, or 11% of r²SCAN+rVV10's value. RPBE, without dispersion, has the same sign as r²SCAN+rVV10.", "zero_point_term_to_add_eV": {"r²SCAN+rVV10": 0.09}}, {"quantity": "reaction energy", "definition": "The energy of the path's end less that of the reactants apart. It's negative where the step releases energy. The product is the minimum in which this path ends, and may not be the lowest.", "eV": {"r²SCAN+rVV10": -2.58, "rev-vdW-DF2": -2.23, "RPBE": -1.57}, "agreement": "The slab's 2 methods with dispersion agree on the sign, and span 0.35 eV, or 14% of r²SCAN+rVV10's value. RPBE, without dispersion, has the same sign as r²SCAN+rVV10.", "zero_point_term_to_add_eV": {"r²SCAN+rVV10": -0.11}}], "rate_constants": {"about": "log₁₀ of rates in s⁻¹ over one saddle at one site, by harmonic transition-state theory. Each takes its method's energies, and r²SCAN+rVV10's quantum vibrations of the atoms that the zero-point terms cover, with those under 50 cm⁻¹ raised to that. The spread is that of the methods with dispersion. It isn't the whole error, since tunnelling, other paths, anharmonic motion and the other atoms' entropy are left out. None is given where a barrier is too low for the theory, or from a molecule that the method binds by under 3kT. They haven't been checked against measurements, and aren't rates of growth or etching.", "tables": [{"of": "From the path's start over the saddle. The molecule can desorb instead, so this doesn't rank gases by how readily they react.", "rates": [{"celsius": 100, "log10_per_second": {"r²SCAN+rVV10": 7.3, "rev-vdW-DF2": 6.5, "RPBE": 3.5}, "spread_in_decades": 0.8}, {"celsius": 200, "log10_per_second": {"r²SCAN+rVV10": 8.4, "rev-vdW-DF2": 7.7, "RPBE": 5.4}, "spread_in_decades": 0.7}, {"celsius": 300, "log10_per_second": {"r²SCAN+rVV10": 9.1, "rev-vdW-DF2": 8.5, "RPBE": 6.6}, "spread_in_decades": 0.6}, {"celsius": 400, "log10_per_second": {"r²SCAN+rVV10": 9.6, "rev-vdW-DF2": 9.1, "RPBE": 7.4}, "spread_in_decades": 0.5}]}, {"of": "Backwards from the path's end over the saddle.", "rates": [{"celsius": 100, "log10_per_second": {"r²SCAN+rVV10": -14.3, "rev-vdW-DF2": -12.0, "RPBE": -11.3}, "spread_in_decades": 2.3}, {"celsius": 200, "log10_per_second": {"r²SCAN+rVV10": -8.4, "rev-vdW-DF2": -6.7, "RPBE": -6.1}, "spread_in_decades": 1.7}, {"celsius": 300, "log10_per_second": {"r²SCAN+rVV10": -4.6, "rev-vdW-DF2": -3.1, "RPBE": -2.7}, "spread_in_decades": 1.5}, {"celsius": 400, "log10_per_second": {"r²SCAN+rVV10": -1.9, "rev-vdW-DF2": -0.7, "RPBE": -0.3}, "spread_in_decades": 1.2}]}]}, "notes": ["A separate search over sites and conformers found no product of this equation alone that lies more than 0.05 eV below this path's."], "states": {"about": "All of these are r²SCAN+rVV10's, unless a key names another method. An atom's number is its place in the cell, and a bonded neighbour is any atom within about 1.3 times the sum of the covalent radii, which at a saddle can be a mere contact. Energies count from the surface before the step, with any arriving gas far away. An imaginary wavenumber is from DFT's curvature along a direction that the optimiser's model gave, so its size is a lower limit. Stiff vibrations are the harmonic ones above 1300 cm⁻¹, of the atoms around the reacting bonds alone. Where a molecule has no bound empty level, its LUMO is a state of its box. A d band's centre is taken from 10 eV below the Fermi level to 5 eV above. The dipole is the whole cell's, and is positive where its positive end is on top.", "in_order": [{"state": "the surface before the step", "is": "a minimum", "bonded_neighbours_Å": {"Nb52": "10 Nb at 2.78 to 3.29"}, "bader_charges_e": {"Nb52": -0.11}, "work_function_eV": 4.67, "d_band_centres_from_the_fermi_level_eV": {"Nb52": 0.74}, "dipole_e_Å": 0.04}, {"state": "the arriving gas", "is": "a molecule of NH₃", "lengths_Å": {"H66–N65": 1.01}, "stiff_vibrations_per_cm": [1669, 1671, 3472, 3592, 3593], "bonded_neighbours_Å": {"N65": "H67 1.01, H66 1.01, H68 1.01", "H66": "N65 1.01"}, "bader_charges_e": {"N65": -1.05, "H66": 0.35}, "homo_lumo_gap_eV": {"r²SCAN+rVV10": 6.23}}, {"state": "the path's start", "is": "a minimum", "energy_eV": -1.1, "lengths_Å": {"H66–N65": 1.02, "H66–Nb52": 3.63, "N65–Nb52": 3.84}, "stiff_vibrations_per_cm": [1622, 1627, 3413, 3531, 3539], "bonded_neighbours_Å": {"Nb52": "10 Nb at 2.76 to 3.30", "N65": "H68 1.02, H67 1.02, H66 1.02, Nb56 2.33", "H66": "N65 1.02"}, "bader_charges_e": {"Nb52": -0.13, "N65": -1.18, "H66": 0.4, "sum over the atoms from the gas": 0.03}, "work_function_eV": 3.96, "dipole_e_Å": 0.51, "other_bonds_since_the_reactants": "Nb56–N65 formed"}, {"state": "the saddle", "is": "a saddle", "energy_eV": -0.54, "lengths_Å": {"H66–N65": 1.3, "H66–Nb52": 2.18, "N65–Nb52": 2.64}, "imaginary_wavenumber_per_cm": 1214, "stiff_vibrations_per_cm": [1523, 3365, 3429], "bonded_neighbours_Å": {"Nb52": "H66 2.18, N65 2.64, 10 Nb at 2.75 to 3.30", "N65": "H68 1.02, H67 1.02, H66 1.30, Nb56 2.28, Nb52 2.64, Nb53 2.67", "H66": "N65 1.30, Nb52 2.18, Nb53 2.20"}, "bader_charges_e": {"Nb52": 0.03, "N65": -1.26, "H66": -0.01, "sum over the atoms from the gas": -0.47}, "work_function_eV": 4.24, "dipole_e_Å": 0.32, "other_bonds_since_the_reactants": "Nb53–N65, Nb53–H66 and Nb56–N65 formed"}, {"state": "the path's end", "is": "a minimum", "energy_eV": -2.58, "lengths_Å": {"H66–N65": 3.07, "H66–Nb52": 2.05, "N65–Nb52": 2.47}, "stiff_vibrations_per_cm": [1512, 3307, 3376], "bonded_neighbours_Å": {"Nb52": "H66 2.05, N65 2.47, 10 Nb at 2.80 to 3.27", "N65": "H68 1.02, H67 1.03, Nb56 2.22, Nb51 2.32, Nb52 2.47", "H66": "Nb49 2.04, Nb52 2.05, Nb53 2.06"}, "bader_charges_e": {"Nb52": 0.33, "N65": -1.41, "H66": -0.61, "sum over the atoms from the gas": -1.27}, "work_function_eV": 4.33, "dipole_e_Å": 0.27, "other_bonds_since_the_reactants": "Nb49–H66, Nb51–N65, Nb53–H66 and Nb56–N65 formed"}]}, "structures": {"about": "Positions in Å of the reacting groups and the atoms that hold them, with the vacuum along +z. The slab is periodic in its plane, so two bonded atoms may be printed a cell apart. The minima and saddles are r²SCAN+rVV10's.", "the path's start": "Nb49 3.78 5.40 12.91; Nb51 5.72 0.01 12.86; Nb52 4.74 2.70 12.88; Nb53 6.64 5.39 12.88; Nb56 7.61 2.69 13.14; N65 7.57 2.72 15.47; H66 6.79 3.28 15.82; H67 7.47 1.78 15.85; H68 8.43 3.12 15.85", "the saddle": "Nb49 3.75 5.42 12.92; Nb51 5.74 -0.04 12.87; Nb52 4.68 2.74 12.91; Nb53 6.59 5.44 12.91; Nb56 7.72 2.61 12.97; N65 6.49 3.46 14.69; H66 5.48 4.18 14.33; H67 6.06 2.77 15.31; H68 6.98 4.10 15.31", "the path's end": "Nb49 3.73 5.40 12.90; Nb51 5.65 0.02 12.96; Nb52 4.72 2.69 12.96; Nb53 6.65 5.33 12.91; Nb56 7.67 2.68 12.98; N65 6.37 1.64 14.46; H66 5.14 4.41 13.98; H67 6.74 0.88 15.03; H68 5.95 2.26 15.16"}, "run_times": ["search for the step's paths with the learned potential PET-MAD and D3(BJ) (68 atoms): 708 s on 16 vCPUs (Intel Xeon).", "first guesses at the step's saddles with the learned potential PET-MAD and D3(BJ) (68 atoms): 239 s on 16 vCPUs (AMD EPYC).", "searches for saddles and their ends with a learned potential, and not DFT, 3 runs (68 atoms): 7 to 80 s each on one shared H100.", "turning groups about their bonds, with no energies: 3 s on 4 vCPUs (Intel Xeon).", "relaxations with a learned potential, and not DFT, 2 runs (68 atoms): 22 to 30 s each on one shared H100.", "checks of the proposed structures with the learned potential PET-MAD and D3(BJ), 2 runs (68 atoms): 12 to 63 s each on 8 vCPUs (AMD EPYC).", "r²SCAN+rVV10 relaxation in our DFT code, with the learned potential PET-MAD choosing the steps, 7 runs (64 to 68 atoms): 135 to 564 s each on 16 vCPUs (AMD EPYC, Intel Xeon).", "r²SCAN+rVV10 single point in our DFT code, with a search for lower electronic states, 10 runs (64 to 68 atoms): 692 to 2,525 s each on 16 vCPUs (AMD EPYC, AMD EPYC 9755, Intel Xeon, Intel Xeon 6975P-C).", "r²SCAN+rVV10 relaxation of a molecule in our DFT code, with the learned potential PET-MAD choosing the steps (4 atoms): 14 s on 8 vCPUs (AMD EPYC).", "r²SCAN+rVV10 single point of a molecule in our DFT code, with a search for lower electronic states (4 atoms): 14 s on 8 vCPUs (AMD EPYC).", "r²SCAN+rVV10 search for saddles and their ends in our DFT code, with the learned potential PET-MAD choosing the steps (68 atoms): 4,933 s on 16 vCPUs (Intel Xeon).", "search for the lowest product with the learned potential PET-MAD and D3(BJ) (68 atoms): 279 s on 16 vCPUs (AMD EPYC).", "rev-vdW-DF2 single point of a molecule in our DFT code, with a search for lower electronic states (4 atoms): 11 s on 8 vCPUs (AMD EPYC).", "RPBE single point of a molecule in our DFT code, with a search for lower electronic states (4 atoms): 7 s on 8 vCPUs (AMD EPYC).", "rev-vdW-DF2 single point in our DFT code, with a search for lower electronic states (64 atoms): 428 s on 16 vCPUs (Intel Xeon).", "RPBE single point in our DFT code, with a search for lower electronic states (64 atoms): 538 s on 16 vCPUs (Intel Xeon).", "rev-vdW-DF2 single points on 3 structures in our DFT code, with a search for lower electronic states (68 atoms): 995 s on 16 vCPUs (AMD EPYC).", "RPBE single points on 3 structures in our DFT code, with a search for lower electronic states (68 atoms): 1,542 s on 16 vCPUs (Intel Xeon).", "r²SCAN+rVV10 force constants by finite differences in our DFT code, 4 runs (64 to 68 atoms): 236 to 3,065 s each on 16 vCPUs (Intel Xeon).", "r²SCAN+rVV10 force constants by finite differences in our DFT code (4 atoms): 47 s on 8 vCPUs (AMD EPYC)."]}